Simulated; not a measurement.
{"formula": "MgRh4Zn2Al", "space_group": "P4/mmm", "property": "relaxed structure and formation energy", "method": {"name": "r²SCAN", "program": "dft", "known_error": "On alloys and other crystals with few anions or none in our tests, it missed measured formation enthalpies by 0.05 eV per atom and volumes by 1.5% on average. Its competing phases and elements may have used one too. Put on one zero, their energies agreed within 0.13 meV per atom in nine of ten, but about one magnetic run in fifty ended in another state."}, "notes": ["A learned potential took the relaxation's first steps, and DFT finished it. No distortion of lower symmetry was looked for, except any that an order of spins or orbitals brings, so the crystal may be unstable against one.", "The hull is built from a list of measured and predicted phases of these elements, in the same method. Most of those were relaxed by a learned potential and then loosely by DFT, which in a few left the potential's cell as it was.", "In our tests the cohesive energies of 22 transition metals missed by 0.4 eV per atom on average, and a compound carries its elements' errors in proportion.", "The states at the Fermi level are averaged over about 0.1 eV.", "A label such as Zn1 counts that element's sites, in the structure's order.", "The formation energy is relative to hcp Mg, fcc Rh, hcp Zn and fcc Al.", "Our list of phases has no other structure of this formula, so none was compared."], "structure": {"cell": {"a": 4.242, "c": 6.03}, "sites": [["Mg", "1a", 0, 0, 0], ["Rh", "4i", 0, 0.5, 0.2586], ["Zn", "1b", 0, 0, 0.5], ["Zn", "1c", 0.5, 0.5, 0], ["Al", "1d", 0.5, 0.5, 0.5]], "relaxed_in": "r²SCAN", "before_relaxation": {"source": "a calculated one from the Open Quantum Materials Database", "space_group": "P4/mmm", "cell": {"a": 4.291, "c": 6.083}, "sites": [["Mg", "1a", 0, 0, 0], ["Rh", "4i", 0, 0.5, 0.2582], ["Zn", "1b", 0, 0, 0.5], ["Zn", "1c", 0.5, 0.5, 0], ["Al", "1d", 0.5, 0.5, 0.5]]}}, "values": {"formation_energy_eV_per_atom": -0.664, "energy_above_hull_meV_per_atom": 2, "cohesive_energy_eV_per_atom": 4.41, "band_gap_eV": 0.0, "states_at_fermi_level_per_eV_per_atom": 0.37, "unenhanced_sommerfeld_coefficient_mJ_per_K2_per_mol_of_atoms": 0.87, "density_g_per_cm3": 9.08, "volume_Å3_per_atom": 13.57, "magnetic_order": "none", "dimensions_of_bonding": 3, "is_polar": false, "nearest_neighbours_Å": {"Rh–Al": 2.57, "Rh–Zn": 2.57, "Mg–Rh": 2.63}, "neighbours": {"Mg": "8 Rh at 2.63 Å and 6 Zn (4 at 3.00 and 2 at 3.02 Å)", "Rh": "4 Zn (2 at 2.57 and 2 at 2.63 Å), 2 Al at 2.57 Å, 2 Mg at 2.63 Å and 6 Rh (1 at 2.91, 4 at 3.00 and 1 at 3.12 Å)", "Zn1": "8 Rh at 2.57 Å, 4 Al at 3.00 Å and 2 Mg at 3.02 Å", "Zn2": "8 Rh at 2.63 Å, 4 Mg at 3.00 Å and 2 Al at 3.02 Å", "Al": "8 Rh at 2.57 Å and 6 Zn (4 at 3.00 and 2 at 3.02 Å)"}, "lowest_mixture_of_other_formulas": [{"formula": "MgRh2Al", "space_group": "Fm-3m", "share_of_atoms": 0.4, "formation_energy_eV_per_atom": -0.892, "structure_is_from": "the Materials Project"}, {"formula": "MgRh6Zn5", "space_group": "Immm", "share_of_atoms": 0.3, "formation_energy_eV_per_atom": -0.445, "structure_is_from": "Alexandria"}, {"formula": "Rh6Zn5Al", "space_group": "Cmmm", "share_of_atoms": 0.3, "formation_energy_eV_per_atom": -0.583, "structure_is_from": "Alexandria"}], "energy_above_that_mixture_meV_per_atom": 2}, "notes_on_the_results": {"notes": ["No lower state came from starting with parallel spins."]}, "run_times": {"relaxation_and_ground_state": ["The learned potential PET-MAD, first guess at the structure, which DFT may not use (8 atoms): 16 s on 4 vCPUs (AMD EPYC).", "r²SCAN single point, 5 runs (8 atoms): from 7 s (294 k-points, light settings) to 15 s (810 k-points) on 4 vCPUs (AMD EPYC), summing to 51 s.", "r²SCAN relaxation (8 atoms, 360 k-points, 4 steps): 14 s on 4 vCPUs (AMD EPYC).", "r²SCAN relaxation (8 atoms, 810 k-points, 5 steps): 12 s on 16 vCPUs (AMD EPYC).", "r²SCAN single point with band energies (8 atoms, 392 k-points, bands at 207 k-points): 20 s on 4 vCPUs (AMD EPYC).", "Together these used 9.9 vCPU-minutes."]}}